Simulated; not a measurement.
{"formula": "Fe2Rh3Pt2", "space_group": "Cmmm", "property": "relaxed structure and formation energy", "method": {"name": "r²SCAN", "program": "our DFT code", "known_error": "On magnetic metals in our tests, it missed measured formation enthalpies by 0.08 eV per atom and volumes by 2% on average. Its competing phases and elements may have used any of our builds. Put on one zero, their energies agreed within 0.13 meV per atom in nine of ten, but about one magnetic run in fifty ended in another state."}, "notes": ["A learned potential took the relaxation's first steps, and DFT finished it. No distortion of lower symmetry was looked for, except any that an order of spins or orbitals brings, so the crystal may be unstable against one.", "The values with spin–orbit coupling rest on a further run, with no atom moved and the spins started along c. All the others leave it out. In our tests on six compounds, our DFT code and VASP differed by 0.01 eV per atom on average in the coupling's effect on the formation energy.", "The hull is built from a list of measured and predicted phases of these elements, in the same method. Most of those were relaxed by a learned potential and then loosely by DFT, which in a few left the potential's cell as it was.", "In our tests the cohesive energies of 22 transition metals missed by 0.4 eV per atom on average, and a compound carries its elements' errors in proportion.", "The states at the Fermi level are averaged over about 0.1 eV.", "A label such as Rh1 counts that element's sites, in the structure's order.", "The formation energy is relative to ferromagnetic bcc Fe, fcc Rh and fcc Pt.", "Our list of phases has no other structure of this formula, so none was compared.", "r²SCAN puts the magnetic metals Cr, Fe and Co too low in energy beside many of their compounds, so one that has been made can seem unstable, most of all where that element is among its competing phases. In our tests, the formation energies of CoSb, Co₂P, Zr₂Co, HfCo₂, FeGe, FeSi and Cr₃Si lay about 0.1 to 0.2 eV per atom above measured ones, but those of Pt's alloys with Cr or Fe (CrPt₃, FePt, FePt₃ and Fe₃Pt) lay about as far below.", "r²SCAN can give a metal moments that are too large, or that the real one lacks, and can choose the wrong order."], "structure": {"cell": {"a": 2.7, "b": 26.908, "c": 2.71}, "sites": [["Fe", "4i", 0, 0.1382, 0], ["Rh", "2a", 0, 0, 0], ["Rh", "4j", 0, 0.4299, 0.5], ["Pt", "4j", 0, 0.2945, 0.5]], "relaxed_in": "r²SCAN", "before_relaxation": {"source": "a calculated one from the Alexandria database", "space_group": "Cmmm", "cell": {"a": 2.719, "b": 27.016, "c": 2.717}, "sites": [["Fe", "4i", 0, 0.1381, 0], ["Rh", "2a", 0, 0, 0], ["Rh", "4j", 0, 0.4288, 0.5], ["Pt", "4j", 0, 0.2944, 0.5]]}}, "values": {"formation_energy_eV_per_atom": -0.119, "energy_above_hull_meV_per_atom": 113, "cohesive_energy_eV_per_atom": 5.41, "band_gap_eV": 0.0, "states_at_fermi_level_per_eV_per_atom": 0.92, "unenhanced_sommerfeld_coefficient_mJ_per_K2_per_mol_of_atoms": 2.18, "density_g_per_cm3": 13.67, "volume_Å3_per_atom": 14.06, "magnetic_order": "antiferromagnetic", "kind_of_order_is_decided_in_this_method": true, "net_moment_μB_per_formula_unit": 0.0, "formation_energy_with_spin_orbit_eV_per_atom": -0.109, "band_gap_with_spin_orbit_eV": 0.0, "states_at_fermi_level_with_spin_orbit_per_eV_per_atom": 0.94, "dimensions_of_bonding": 3, "is_polar": false, "nearest_neighbours_Å": {"Fe–Pt": 2.63, "Fe–Rh": 2.65, "Rh–Rh": 2.69}, "neighbours": {"Fe": "4 Pt at 2.63 Å, 4 Rh at 2.65 Å and 4 Fe (2 at 2.70 and 2 at 2.71 Å) [cuboctahedron]", "Rh1": "12 Rh (8 at 2.69, 2 at 2.70 and 2 at 2.71 Å) [cuboctahedron]", "Rh2": "4 Fe at 2.65 Å and 8 Rh (4 at 2.69, 2 at 2.70 and 2 at 2.71 Å) [cuboctahedron]", "Pt": "4 Fe at 2.63 Å and 6 Pt (2 at 2.70, 2 at 2.71 and 2 at 2.75 Å)"}, "shortest_distances_of_other_pairs_Å": {"Rh–Pt": 3.64}, "lowest_mixture_of_other_formulas": [{"formula": "Fe2Rh3Pt3", "space_group": "Pmmm", "share_of_atoms": 0.571, "formation_energy_eV_per_atom": -0.242, "structure_is_from": "Alexandria"}, {"formula": "FeRh2Pt", "space_group": "P4/mmm", "share_of_atoms": 0.286, "formation_energy_eV_per_atom": -0.21, "structure_is_from": "OQMD"}, {"formula": "FeRh", "space_group": "Pm-3m", "share_of_atoms": 0.143, "formation_energy_eV_per_atom": -0.235, "structure_is_from": "the Materials Project"}], "energy_above_that_mixture_meV_per_atom": 113}, "run_times": {"relaxation_and_ground_state": ["The learned potential PET-OMat, first guess at the structure, which DFT may not use (7 atoms): 10 s on 4 vCPUs (Intel Xeon).", "Our DFT code, r²SCAN single point, 6 runs (7 atoms): from 20 s (675 k-points, light settings) to 54 s (675 k-points, spin-polarised, light settings) on 4 vCPUs (Intel Xeon), summing to 3.5 min.", "Our DFT code, r²SCAN single point, 15 runs (spin-polarised): from 6 s (7 atoms, 1,200 k-points, light settings) to 2.6 min (28 atoms, 300 k-points, light settings) on 16 vCPUs, summing to 8.3 min.", "Our DFT code, r²SCAN relaxation, 7 runs (spin-polarised): from 10 s (7 atoms, 630 k-points, 5 steps) to 2.1 min (14 atoms, 192 k-points, 10 steps) on 16 vCPUs, summing to 6.8 min.", "Our DFT code, r²SCAN single point with band energies (7 atoms, 900 k-points, bands at 535 k-points, spin-polarised): 1.7 min on 16 vCPUs (Intel Xeon).", "Our DFT code, r²SCAN single point with density of states (7 atoms, 432 k-points, 3,456-point k-mesh for the density of states, spin-polarised): 18 s on 16 vCPUs (AMD EPYC).", "Our DFT code, r²SCAN+SOC single point with density of states (7 atoms, 432 k-points, 3,456-point k-mesh for the density of states): 4.3 min on 16 vCPUs (Intel Xeon).", "Together these used 6.0 vCPU-hours."]}}